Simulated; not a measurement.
{"formula": "Mn6CoRu5", "space_group": "Immm", "property": "plasma frequency and Fermi velocity", "method": {"name": "r²SCAN", "program": "The DFT code and BoltzTraP2 26.3.1", "known_error": "In our tests on 28 metals, its plasma frequencies missed the measured ones by 13% in the median and were mostly too high, most of all in the magnets Fe and FeSn, at 1.7 and 2.6 times the measured."}, "notes": ["BoltzTraP2 interpolated the bands from 4232 irreducible k-points. The sums over the Fermi surface are at 300 K, without spin–orbit coupling. The plasma frequency is Drude's, unscreened. All electrons are taken to have one mean free path λ, which isn't calculated. Correlations that make electrons heavier are left out.", "These are the figures of the magnetic order that is given, and can change much with that order.", "The remaining notes are on the crystal's structure and ground state.", "r²SCAN puts the magnetic metals Cr, Fe and Co too low in energy beside many of their compounds, so one that has been made can seem unstable, most of all where that element is among its competing phases.", "r²SCAN can give a metal moments that are too large, or that the real one lacks, and can choose the wrong order.", "r²SCAN's large moments on Mn made several metals' volumes over 5% too large in our tests."], "structure": {"cell": {"a": 4.204, "b": 5.961, "c": 12.602}, "sites": [["Mn", "4g", 0, 0.2398, 0], ["Mn", "8l", 0, 0.2554, 0.3375], ["Co", "2b", 0, 0.5, 0.5], ["Ru", "2c", 0.5, 0.5, 0], ["Ru", "4i", 0, 0, 0.1711], ["Ru", "4j", 0.5, 0, 0.3329]], "relaxed_in": "r²SCAN", "starting_structure": "a calculated one from the Alexandria database"}, "values": {"plasma_frequency_eV": 4.05, "rms_fermi_velocity_1e5_m_per_s": 3.78, "resistivity_times_mean_free_path_1e-16_ohm_m2": 12.7, "lowest_plasma_frequency_eV": 3.97, "highest_plasma_frequency_eV": 4.18, "resistivity_times_mean_free_path_along_best_axis_1e-16_ohm_m2": 11.9, "resistivity_times_mean_free_path_along_worst_axis_1e-16_ohm_m2": 13.2, "spin_polarisation_of_current_percent": 25}, "ground_state": {"method": "r²SCAN", "program": "dft", "energy_above_hull_meV_per_atom": 33, "magnetic_order": "ferromagnetic"}, "notes_on_the_results": {"notes": ["The plasma frequency is 4.18 eV along b, 3.99 along c and 3.97 along a, with a root mean square of 4.05.", "The resistivity times λ is 11.9 × 10⁻¹⁶ Ω m² along b, 13.1 along a and 13.2 along c, with a harmonic mean of 12.7.", "The mean plasma frequency is 3.20 eV for the majority spin and 2.47 eV for the minority spin, which add in squares. In these sums the two spins have 0.49 and 0.09 states per eV and atom, with root-mean-square velocities of 3.26 and 5.86 × 10⁵ m/s. With one relaxation time, the current's spin polarisation is 25%, in favour of the majority spin."]}, "run_times": {"this_property": ["r²SCAN single point with band energies, 26 runs (12 atoms, 540 k-points, spin-polarised): from 25 s (bands at 302 k-points) to 1.9 min (bands at 320 k-points) on 16 vCPUs, summing to 25 min.", "BoltzTraP2, band interpolation and Boltzmann transport, 4 runs (12 atoms): from 7 s (16 bands, 93 irreducible k-points) to 18 s (17 bands, 1,513 irreducible k-points) on 4 vCPUs (AMD EPYC), summing to 39 s.", "BoltzTraP2, band interpolation and Boltzmann transport (12 atoms, 17 bands, 4,232 irreducible k-points): 54 s on 32 vCPUs (AMD EPYC).", "Together these used 7.2 vCPU-hours."]}}